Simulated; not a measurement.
{"formula": "Rh2Zn2Ge", "space_group": "P4/mbm", "property": "optical response and colour of a metal", "method": {"name": "r²SCAN", "program": "dft", "known_error": "In our tests on 21 metals, its reflectance near 633 nm missed the measured one by 4 percentage points in the median, but by 19 to 28 in copper, TiN and AuAl₂, and in an earlier test by 38 in VN."}, "notes": ["The spectrum is that of independent particles, without local fields or spin–orbit coupling. The free electrons' damping isn't calculated, but taken as 0.1 eV. The transitions between bands are smeared by 0.1 eV, and their lifetimes, which would smooth peaks and dips, are left out.", "A reflectance is a flat surface's at normal incidence, and the colour is that of its mirror reflection in daylight. They and ε are means over polarisations. The film is free-standing and has that mean ε, and the sunlight is AM1.5G. The sphere is far smaller than the wavelength, and a value for a range is a mean over photon energy.", "The lowest plasmon is taken as the first energy at which ε₁ rises through zero with an ε₂ under 2, or under 5 if that zero is sharp. The strongest peak of energy loss can lie far higher. Over 8 eV ε₁ often grazes zero, so the plasmon can be many eV wide, and another zero could have counted. Its energy hasn't been tested against measurement."], "values": {"unscreened_plasma_energy_of_free_electrons_eV": 4.74, "least_unscreened_plasma_energy_over_polarisations_eV": 3.76, "polarisation_of_plasmon_and_onset": "along c", "lowest_plasmon_eV": 14.93, "interband_onset_eV": null, "reflectance_percent": {"450 nm": 44, "550 nm": 45, "633 nm": 50, "650 nm": 51}, "permittivity_at_633_nm": {"ε1": 4.7, "ε2": 14}, "interband_ε2": {"0.5 eV": 36, "0.75 eV": 19, "1 eV": 13, "1.25 eV": 7.6, "1.5 eV": 8.3, "2 eV": 13, "3 eV": 14, "5 eV": 9.4}, "colour_CIELAB": {"L*": 74, "a*": 3, "b*": 2, "C*": 4}, "sunlight_absorbed_by_an_opaque_piece_percent": 46, "daylight_through_a_10_nm_film_percent": 31, "width_of_hyperbolic_range_eV": 0.29, "absorption_of_a_small_sphere_in_water_um2_per_um3": {"400 to 700 nm": 18, "700 to 1350 nm": 6.9}, "mean_interband_ε2_from_800_to_2500_nm": 15}, "structure": {"cell": {"a": 6.237, "c": 3.858}, "sites": [["Rh", "4g", 0.1551, 0.6551, 0], ["Zn", "4h", 0.3527, 0.8527, 0.5], ["Ge", "2a", 0, 0, 0]], "relaxed_in": "r²SCAN", "starting_structure": "a calculated one from the Alexandria database"}, "ground_state": {"method": "r²SCAN", "program": "dft", "energy_above_hull_meV_per_atom": 104, "magnetic_order": "none"}, "notes_on_the_results": {"notes": ["The free electrons' plasma energy is 4.74 eV (3.8 across c and 6.3 along c). The plasmon is given for light polarised along c, where the crystal conducts best. That polarisation's ε₁ first rises through zero at 2.52 eV, but with an ε₂ of 6.7 that is too damped to count as a plasmon. The lowest zero that is sharp, or has little loss, is the plasmon at 14.93 eV.", "Up to 8 eV, the mean ε₂ of the transitions between bands has local peaks of 15 at 2.6 eV and 10 at 5.2 eV. For light polarised along c, the ε₂ of the transitions between bands is already over 1 at 0.3 eV, the lowest energy that is looked at, so no onset is given. A clear window, in which it stays under 1 just above the plasmon, is looked for only where the plasmon lies under 5 eV.", "At 633 nm, by axis, ε is 9.9 + 17i across c and −5.7 + 7.0i along c. Depending on the polarisation, it reflects 46% across c and 59% along c, a contrast of 13 points.", "Between 0.5 and 5 eV, a small sphere of it in water absorbs with its most prominent peak at 1.20 eV, where its cross-section for each volume is 9.9 μm² per μm³ and ε is −0.82 + 8.7i for the polarisation that absorbs most. By 5 eV that cross-section has risen further, to 41. The sphere's plasmon needs ε₁ near −3.5 and a small ε₂.", "From 1.40 eV to 1.69 eV the crystal is hyperbolic: ε₁ is negative for one polarisation and positive for another, and in both larger in size than ε₂. The loss matters least at 1.52 eV, where ε is 12 + 9.1i across c and −13 + 9.3i along c. Its lower end is set by the positive ε₁, and just beyond it ε is 7.4 + 7.5i across c. Its upper end is set by the positive ε₁, and just beyond it ε is 14 + 15i across c."]}, "run_times": {"this_property": ["r²SCAN single point with independent-particle optics (10 atoms, 384 k-points, 96-point k-mesh for the optics, 142 bands, k·p interpolation between the k-points): 93 s on 4 vCPUs (Intel Xeon)."]}}